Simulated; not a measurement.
{"formula": "La5Si3O13", "space_group": "P6_3/m", "property": "band gap and magnetic moments under pressure", "method": {"name": "r²SCAN, from cells of slightly less and more volume with the shape and atoms relaxed, at 0 K", "program": "dft", "known_error": "In our tests of r²SCAN on nine mostly stiff crystals without moments, the gap's dE/d ln V was on average 1.0 eV from the measured one and its dE/dP 7 meV per GPa, though a soft crystal's error per GPa can be many times that, and those tests say nothing of a magnet's slopes."}, "notes": ["The remaining notes are on the crystal's structure and ground state.", "r²SCAN can choose the wrong magnetic order, or give one to a crystal that really has none."], "caution": "Some of these results are doubtful; see the notes after them.", "values": {"gap_slope_with_pressure_meV_per_GPa": -0.4, "gap_slope_with_log_volume_eV": 0.05, "least_direct_gap_slope_with_log_volume_eV": -0.27, "log_moment_slope_with_log_volume": null, "hydrostatic_bulk_modulus_GPa": 126}, "structure": {"cell": {"a": 9.787, "c": 7.215}, "sites": [["La", "4f", "1/3", "2/3", 0.0085], ["La", "6h", 0.0118, 0.2435, 0.25], ["Si", "6h", 0.4, 0.3676, 0.25], ["O", "2a", 0, 0, 0.25], ["O", "6h", 0.1585, 0.6822, 0.25], ["O", "6h", 0.5298, 0.122, 0.25], ["O", "12i", 0.093, 0.344, 0.5693]], "relaxed_in": "r²SCAN", "starting_structure": "a calculated one from the Materials Project"}, "ground_state": {"method": "r²SCAN", "program": "dft", "energy_above_hull_meV_per_atom": 49, "band_gap_eV": 0.15, "magnetic_order": "antiferromagnetic"}, "notes_on_the_results": {"notes": ["With 1% less and more volume (steps of 0.01 in ln V), and the shape and atoms relaxed, in the same magnetic order, the pressure changes by +1.29 and −1.23 GPa, which is a bulk modulus of 126 GPa. Each 1% of volume changes a by 0.38% and c by 0.25%.", "The r²SCAN gap changes by −1 meV when squeezed and by 0 meV when stretched, so dE/d ln V is 0.05 eV and dE/dP is −0.4 meV per GPa.", "The least direct gap changes by +2 meV when squeezed and by −3 meV when stretched, so its dE/d ln V is −0.27 eV and its dE/dP is 2.1 meV per GPa.", "The moments are too weak for a slope, at 0.044 μB per atom. From the squeezed cell to the stretched one, the integral of the spin density's size is 0.043, 0.044 and 0.044 μB per atom.", "A slope of under 1 eV in the volume is within the method's error, so even its sign is unsure.", "The remaining notes are on the crystal's structure and ground state.", "In r²SCAN, a gap as narrow as this crystal's is often half the real one, or less."]}, "run_times": {"this_property": ["r²SCAN relaxation in a fixed cell, 5 runs (42 atoms, 80 k-points, spin-polarised): from 75 s (3 steps) to 2.8 min (4 steps) on 16 vCPUs (AMD EPYC), summing to 10 min.", "r²SCAN single point with band energies, 3 runs (42 atoms, 80 k-points, bands at 41 k-points, spin-polarised): 70 to 97 s each on 16 vCPUs (AMD EPYC), summing to 4.2 min.", "Together these used 3.8 vCPU-hours."]}}